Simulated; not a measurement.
{"formula": "VOF2", "space_group": "P1", "property": "Bader charges", "method": {"name": "r²SCAN+U (U = 1 eV on V), with Bader's analysis of the density", "program": "our DFT code", "known_error": "In our tests on over 100 crystals, our DFT code's and VASP's mean charges of an element differed by 0.01 e in the median, and by about 0.3 e at most, in perchlorates, where our DFT code's match a calculation with all the electrons."}, "notes": ["Sites are numbered by element in the order of the structure's list, and are given only where an element's atoms differ by 0.05 e or more.", "A Bader charge is not an oxidation state: in a salt it's usually smaller, and in an alloy it also counts how the atoms share the space.", "Our own script averages the atoms' charges, and gives any maximum of the density on a bond between two like atoms of a non-metal or metalloid to those atoms.", "The remaining notes are on the crystal's structure and ground state.", "In our tests on five chlorides and bromides, the gap in r²SCAN with a U was up to 1.5 eV too narrow. We have tested no fluoride, whose gap may be several eV too narrow.", "r²SCAN+U can choose the wrong magnetic order, or give one to a crystal that really has none."], "caution": "The crystal's structure or ground state is in some doubt; see the notes after the results.", "structure": {"cell": {"a": 5.136, "b": 5.128, "c": 13.11, "alpha": 90.09, "beta": 90.34, "gamma": 119.9}, "sites": [["V", "1a", 0, 0, 0], ["V", "1a", 0.0142, -0.0019, 0.4939], ["V", "1a", 0.3268, 0.7071, 0.3278], ["V", "1a", 0.3669, 0.6686, 0.8375], ["V", "1a", 0.628, 0.327, 0.1631], ["V", "1a", 0.7344, 0.3616, 0.6661], ["O", "1a", -0.0092, 0.5724, 0.7501], ["O", "1a", 0.0774, 0.7757, 0.4196], ["O", "1a", 0.3488, 0.2581, 0.0862], ["O", "1a", 0.411, -0.0044, 0.2524], ["O", "1a", 0.6521, 0.7494, 0.914], ["O", "1a", 0.9156, 0.2686, 0.5856], ["F", "1a", 0.0665, 0.3317, 0.9157], ["F", "1a", 0.2543, 0.9297, 0.9134], ["F", "1a", 0.2509, 0.3582, 0.4174], ["F", "1a", 0.3376, 0.106, 0.5858], ["F", "1a", 0.4108, 0.4056, 0.7472], ["F", "1a", 0.5805, -0.0019, 0.7422], ["F", "1a", 0.5965, 0.5976, 0.2565], ["F", "1a", 0.6553, 0.9356, 0.4223], ["F", "1a", 0.7469, 0.0758, 0.0867], ["F", "1a", 0.7469, 0.6807, 0.5886], ["F", "1a", 0.9349, 0.6725, 0.0865], ["F", "1a", 0.9933, 0.4112, 0.2503]], "relaxed_in": "r²SCAN+U (U = 1 eV on V)", "starting_structure": "a calculated one from the Materials Project"}, "values": {"mean_charges_e": {"V": 2.3, "O": -0.89, "F": -0.71}, "charges_of_unlike_sites_e": {"V1": 2.19, "V2": 2.31, "V3": 2.31, "V4": 2.28, "V5": 2.29, "V6": 2.43}, "mean_basin_volumes_Å3": {"V": 7.0, "O": 14.8, "F": 13.8}}, "ground_state": {"method": "r²SCAN+U", "program": "our DFT code", "energy_above_hull_meV_per_atom": 26, "magnetic_order": "ferromagnetic", "kind_of_order_is_decided_in_this_method": false}, "notes_on_the_results": {"notes": ["The remaining notes are on the crystal's structure and ground state.", "The crystal lies 26 meV per atom above another structure of this formula, one from our own calculations in space group Cc.", "The magnetic order is undecided, since the lowest states are too close to rank with confidence."]}, "run_times": {"this_property": ["Our DFT code, r²SCAN+U single point with Bader charges (24 atoms, 160 k-points, spin-polarised): 2.3 min on 16 vCPUs (AMD EPYC)."]}}